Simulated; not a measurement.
{"formula": "Cr5Mn", "space_group": "Cmmm", "property": "magnetic moments under pressure", "method": {"name": "r²SCAN, from cells of slightly less and more volume with the shape and atoms relaxed, at 0 K", "program": "dft", "known_error": "In our tests of r²SCAN on three strongly magnetic metals, the net moment's fall with pressure was within 12% of the measured one in two of them, but three times too small in YFe₂, and in 29 crystals whose d ln m/d ln V was 1 or more, another meta-GGA found no magnetic order in half, and typically differed by a factor of two in the rest."}, "notes": ["r²SCAN can give V, Cr or Mn moments that are too large, or that the real metal lacks, and may then make it far too soft. In one test, on ten metals in which a third or more of the atoms were of those elements and had at least 1 μB, three bulk moduli were 24 to 43% below the measured ones, and the rest within 18%.", "The remaining notes are on the crystal's structure and ground state.", "r²SCAN puts the magnetic metals Cr, Fe and Co too low in energy beside many of their compounds, so one that has been made can seem unstable, most of all where that element is among its competing phases.", "r²SCAN can give a metal moments that are too large, or that the real one lacks, and can choose the wrong order.", "r²SCAN's large moments on Cr made several metals' volumes over 5% too large in our tests."], "structure": {"cell": {"a": 4.226, "b": 12.667, "c": 2.976}, "sites": [["Cr", "2a", 0, 0, 0], ["Cr", "4i", 0, 0.3324, 0], ["Cr", "4j", 0, 0.1664, 0.5], ["Mn", "2c", 0.5, 0, 0.5]], "relaxed_in": "r²SCAN", "starting_structure": "a calculated one from the Alexandria database"}, "values": {"log_moment_slope_with_log_volume": 1.69, "hydrostatic_bulk_modulus_GPa": 70.7}, "ground_state": {"method": "r²SCAN", "program": "dft", "energy_above_hull_meV_per_atom": 28, "magnetic_order": "ferrimagnetic"}, "notes_on_the_results": {"notes": ["With 2% less and more volume (steps of 0.02 in ln V), and the shape and atoms relaxed, in the same magnetic order, the pressure changes by +1.44 and −1.39 GPa, which is a bulk modulus of 70.7 GPa. Each 1% of volume changes a by 0.36%, b by 0.37% and c by 0.27%.", "The integral of the spin density's size, which is 2.97 μB per atom, changes by −3.48% when squeezed and by +3.29% when stretched, so d ln m/d ln V is 1.69. The net moment changes by −0.023 and −0.026 μB per formula unit."]}, "run_times": {"this_property": ["r²SCAN relaxation in a fixed cell, 8 runs (6 atoms, 1,080 k-points, spin-polarised): from 11 s (1 step) to 40 s (4 steps) on 16 vCPUs, summing to 2.6 min."]}}